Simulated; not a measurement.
{"formula": "U2Cu4As5", "space_group": "I4/mmm", "property": "plasma frequency and Fermi velocity", "method": {"name": "r²SCAN", "program": "The DFT code and BoltzTraP2 26.3.1", "known_error": "In our tests on 28 metals, its plasma frequencies missed the measured ones by 13% in the median and were mostly too high, most of all in the magnets Fe and FeSn, at 1.7 and 2.6 times the measured."}, "notes": ["BoltzTraP2 interpolated the bands from 1235 irreducible k-points. The sums over the Fermi surface are at 300 K, without spin–orbit coupling, averaged over magnetic domains. The plasma frequency is Drude's, unscreened. All electrons are taken to have one mean free path λ, which isn't calculated. Correlations that make electrons heavier are left out.", "In reality an actinide's 5f bands are much changed by spin–orbit coupling and by correlation, which are left out, so these figures are only a rough guide wherever those bands reach the Fermi level.", "These are the figures of the magnetic order that is given, and can change much with that order.", "The remaining notes are on the crystal's structure and ground state.", "A partly filled 5f shell has several states in r²SCAN, and a calculation can end in one that is up to 0.1 eV per atom above the lowest, with another gap and another ranking of the magnetic orders. In our tests, r²SCAN's volumes for metals with moments on uranium ran from 4% too small to 7% too large.", "DFT can miss strong correlation in the 5f bands of uranium, so the real states at the Fermi level may be quite different.", "r²SCAN can give a metal moments that are too large, or that the real one lacks, and can choose the wrong order."], "caution": "The crystal's structure or ground state is in some doubt; see the notes after the results.", "values": {"plasma_frequency_eV": 2.86, "rms_fermi_velocity_1e5_m_per_s": 3.48, "resistivity_times_mean_free_path_1e-16_ohm_m2": 23.0, "lowest_plasma_frequency_eV": 0.98, "highest_plasma_frequency_eV": 3.43, "resistivity_times_mean_free_path_along_best_axis_1e-16_ohm_m2": 16.3, "resistivity_times_mean_free_path_along_worst_axis_1e-16_ohm_m2": 130}, "structure": {"cell": {"a": 4.003, "c": 24.561}, "sites": [["U", "4e", 0, 0, 0.1572], ["Cu", "8g", 0, 0.5, 0.056], ["As", "2a", 0, 0, 0], ["As", "4d", 0, 0.5, 0.25], ["As", "4e", 0, 0, 0.3817]], "relaxed_in": "r²SCAN", "starting_structure": "a calculated one from the Materials Project"}, "ground_state": {"method": "r²SCAN", "program": "dft", "energy_above_hull_meV_per_atom": 3, "magnetic_order": "antiferromagnetic", "kind_of_order_is_decided_in_this_method": false}, "notes_on_the_results": {"notes": ["The plasma frequency is 3.43 eV in the ab plane and 0.98 along c, with a root mean square of 2.86. On their own k-mesh, these sums have 0.46 states per eV and atom at the Fermi level.", "The resistivity times λ is 16.3 × 10⁻¹⁶ Ω m² in the ab plane and 130 along c, with a harmonic mean of 23.0.", "The remaining notes are on the crystal's structure and ground state.", "The ground state's moments on uranium are the spins alone, without the orbital moments that spin–orbit coupling brings. The real moments on uranium, and their order, may be quite different, and in many such metals they vanish.", "The magnetic order is undecided, since the lowest states are too close to rank with confidence.", "The pattern of the opposed spins is in doubt, since the order that was lowest in rougher runs seems to lack a change of structure by which the ground state gained.", "A distortion to a lower symmetry strains the crystal by up to 0.5%, which is averaged out in the structure that is given."]}, "run_times": {"this_property": ["r²SCAN single point with band energies, 9 runs (11 atoms, 495 k-points, spin-polarised): from 2.6 min (bands at 89 k-points) to 5.9 min (bands at 320 k-points) on 16 vCPUs (AMD EPYC), summing to 35 min.", "BoltzTraP2, band interpolation and Boltzmann transport, 4 runs (11 atoms, 14 bands): from 6 s (89 irreducible k-points) to 15 s (1,235 irreducible k-points) on 4 vCPUs (AMD EPYC), summing to 35 s.", "Together these used 9.4 vCPU-hours."]}}